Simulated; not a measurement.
{"formula": "PdSeO4", "space_group": "C2/c", "property": "point defect", "of": {"defect": "S on O's site", "site": ["O", "8f", 0.0186, 0.2311, 0.0799]}, "method": {"name": "r²SCAN supercell at one k-point, searched from several starting structures in PBEsol, corrected for its size, and set against HSE06's band edges", "program": "VASP 6.6.1, with our DFT code for the band edges and the permittivity, and pydefect 0.10.1 for the correction", "known_error": "This sort of defect wasn't checked systematically, but donors' levels deeper than 0.1 eV were 0.4 eV from measured ones on average, and anion vacancies' 0.6 eV; formation energies were 0.5 eV off for Schottky and Frenkel pairs, nearly all in halides, and a like calculation of neutral oxygen vacancies was 0.8 eV off."}, "notes": ["An electron that might trap itself beside it wasn't sought. Only the nearest neighbours are listed, so longer bonds may be left out.", "The remaining notes are on the crystal's structure and ground state.", "In our tests on compounds of Rh, Ir, Pd, Pt or Au with oxygen or a halogen, the gap in r²SCAN was typically 30 to 50% narrower than HSE06's, which may itself be too wide."], "caution": "Some of these results are doubtful; see the notes after them.", "structure": {"cell": {"a": 7.961, "b": 5.883, "c": 7.925, "beta": 96.81}, "sites": [["Pd", "4c", 0.25, 0.25, 0], ["Se", "4e", 0, 0.0712, 0.25], ["O", "8f", 0.0186, 0.2311, 0.0799], ["O", "8f", 0.1766, 0.0809, 0.7827]], "relaxed_in": "r²SCAN", "starting_structure": "a calculated one from the Materials Project"}, "values": {"stable_charges": null, "transition_levels": null, "formation_energy_with_fermi_level_at_valence_band_top_eV": null, "formation_energy_with_fermi_level_in_mid_gap_eV": null}, "ground_state": {"method": "r²SCAN", "program": "our DFT code", "energy_above_hull_meV_per_atom": 77, "magnetic_order": "none"}, "notes_on_the_results": {"notes": ["Charges from +2 to −2 were calculated, in a supercell of 48 atoms whose images lie 9.9 Å apart. There, at one mean-value k-point, away from Γ, VASP relaxed 18 defect structures with PBEsol, and then, with r²SCAN, the best at each charge that the defect held. A relaxation stops, often at its first step in the second functional, once it is predicted to gain under 4 meV more in the first or 8 meV in the second, and that gain is counted. One that runs out of steps may have up to 50 meV left. The size correction (after Kumagai and Oba) uses a static permittivity of 4.9 to 6.6 by axis. Of two sites it is on the one that is lowest at a charge of 0, by 0.16 eV in PBEsol. Its other charges were started only there, and on another site its levels may differ.", "The band edges are HSE06's, by our DFT code, 3.3 eV apart. Aligned by the mean electrostatic potential, HSE06's valence-band top lies 0.95 eV below r²SCAN's, and its conduction-band bottom 0.72 eV above r²SCAN's, whose gap is 1.63 eV with the supercell's settings. Unless it is said below, a deep level stays put while those edges move, so its depth changes by that edge's shift.", "The defect's levels aren't settled, since at a charge of −2 the whole cell rearranged. Started from the same rearrangement, the perfect supercell gains nothing that matters in PBEsol, so the rearrangement is the defect's own, and reaches too far for this cell.", "The study goes on without counting those runs of the defect, so none of the numbers below is settled. As the Fermi level rises through the gap, the defect's charge goes from 0 to −2. (0/−2) lies 2.58 eV above the valence-band top and 0.72 eV below the conduction-band bottom. It takes more than one electron at once (negative U), and there the charge −1 lies 0.37 eV higher.", "At a charge of 0, it has 1 Se at 2.15 Å and 1 Pd at 2.21 Å, where O had 1 Se at 1.66 Å and 1 Pd at 2.02 Å, and lies 0.5 Å off the site. At a charge of −2, it has 1 Pd at 2.19 Å and 1 Se at 2.36 Å, where O had 1 Se at 1.66 Å and 1 Pd at 2.02 Å, and lies 0.4 Å off the site, and one O atom has moved 1.0 Å towards the defect's site.", "Formation energy, not settled: 5.96 eV with the Fermi level in mid-gap (5.96 eV at the valence-band top and 4.52 eV at the conduction-band bottom), with chemical potentials, counted from the elements at 0 K, of −4.79 eV for S and −0.14 eV for O, in equilibrium with solid PdO₂ (structure by analogy), solid Pd₂O₃ from OQMD and solid PdSO₄ from OQMD. By these energies the crystal can't form from O₂ at 1000 K and 1 bar (−1.10 eV for O), so, of the growths that its competing phases allow, the one that needs the least of that gas is taken, whether or not it is the best. These energies put the crystal 77 meV per atom above its competing phases of other formulas, so it is taken as level with them, which narrows the chemical potentials' range or fixes them.", "At a charge of −2 the defect can capture a hole from the valence-band top, which frees 2.21 eV. Its luminescence isn't settled, since its levels aren't, so these numbers are only for information. The atoms then move, by 4.9 amu^½ Å in mass-weighted distance, and give 0.57 eV to phonons, so the emission peaks at 1.64 eV. Of that relaxation, 0.12 eV is the correction for the cell's size, mostly for the ions' polarisation beyond it. The motion and its forces are only those within the cell. By the forces that set off that motion, the phonons' mean energy is 21 meV, and so the Huang–Rhys factor is 28. That makes the band 0.26 eV wide at half its height in the cold, and 0.42 eV at 300 K. The two states' parabolas cross 1.2 eV up, which is the classical barrier to capture without light. Any error in HSE06's gap passes into these energies. This capture is at the level (−1/−2), 2.21 eV above the valence-band top and 1.09 eV below the conduction-band bottom. That isn't among the levels above, since the state at a charge of −1 misses being stable by 0.37 eV where it comes nearest. In that state, with one unpaired electron and 41% of the atoms' spin on one S and one Pd, it has 1 Pd at 2.19 Å and 1 Se at 2.32 Å, where O had 1 Se at 1.66 Å and 1 Pd at 2.02 Å, and lies 0.4 Å off the site, and one O atom has moved 1.0 Å towards the defect's site.", "At a charge of −2 at least one starting structure didn't settle, or rearranged the whole cell, and is left out.", "These further numbers aren't settled. Another state at a charge of −2 isn't counted, since the whole cell rearranged. If it is counted, then by r²SCAN's own states, at +2, +1, 0, −1 and −2, (0/−2) lies 0.96 eV below the conduction-band bottom. At a charge of +1 the search for a trapped hole found one that is bound by 0.21 eV, but only 24% of it lies on its leading atom. The distortion that traps the hole costs 0.27 eV, so that its light would peak at 2.82 eV.", "The remaining notes are on the crystal's structure and ground state.", "Learned potentials relaxed some other structures of this formula and put them higher, and DFT didn't calculate them, so one may still be lower."]}, "run_times": {"this_property": ["Our DFT code, r²SCAN single point (12 atoms, 48 k-points): 10 s on 4 vCPUs (Intel Xeon Platinum 8488C).", "Our DFT code, HSE06 single point with band energies (12 atoms, 48 k-points, bands at 6 k-points): 73 s on 16 vCPUs (AMD EPYC).", "Our DFT code, r²SCAN single point with band energies (12 atoms, 108 k-points, bands at 4 k-points): 9 s on 4 vCPUs (AMD EPYC).", "Our DFT code, r²SCAN DFPT Γ-point phonons, permittivity and Born charges with their ground state (12 atoms, 96 k-points, further k-points of its own for the field's response): 41 s on 16 vCPUs (Intel Xeon).", "pydefect, finite-size charge corrections, 24 runs: 2 to 4 s each on 4 vCPUs (AMD EPYC), summing to 65 s.", "Its runs, timed or not, include those on the perfect crystal, and any on an element, but not those behind its hull of competing phases."]}}